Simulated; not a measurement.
{"formula": "CH3KO4S", "space_group": "P2_1/c", "property": "electric field gradients and quadrupole couplings", "method": {"name": "r²SCAN+rVV10", "program": "dft", "known_error": "In our tests on 74 crystals, 83 quadrupole couplings of various elements lay typically 10% from the measured ones, and within 25% four times in five, though small ones can be far off."}, "notes": ["The gradients are for atoms at rest. Vzz is the tensor's principal value of largest size. A coupling is the size of eQVzz/h, for the isotope's tabulated quadrupole moment Q (Stone, IAEA, INDC(NDS)-0833, 2021). A site's number counts its element's sites in the structure's order.", "Our tests had no ²H. Where water or a CH₃, NH₃ or NH₄ group turns, a measured coupling is an average, and can be far smaller.", "The remaining notes are on the crystal's structure and ground state.", "The gap in r²SCAN+rVV10 is typically 20 to 30% too narrow, by our tests."], "caution": "Some of these results are doubtful; see the notes after them.", "structure": {"cell": {"a": 9.024, "b": 6.864, "c": 7.281, "beta": 92.8}, "sites": [["K", "4e", 0.1349, 0.0899, 0.1657], ["H", "4e", 0.4233, 0.5466, 0.3843], ["H", "4e", 0.4738, 0.1131, 0.3108], ["H", "4e", 0.5009, 0.2148, 0.6306], ["C", "4e", 0.4504, 0.6644, 0.2911], ["O", "4e", 0.0795, 0.6939, 0.0519], ["O", "4e", 0.1579, 0.0315, 0.7966], ["O", "4e", 0.2722, 0.0518, 0.5049], ["O", "4e", 0.3165, 0.7379, 0.2001], ["S", "4e", 0.1982, 0.5744, 0.1325]], "relaxed_in": "r²SCAN+rVV10", "starting_structure": "a measured one from the Crystallography Open Database"}, "values": {"sites": {"K": {"Vzz_1e21_V_per_m2": 1.49, "asymmetry": 0.69, "Vzz_axis": "towards a neighbouring O", "isotope": "39K", "quadrupole_coupling_size_MHz": 2.17, "highest_NQR_line_MHz": 1.17}, "H1": {"Vzz_1e21_V_per_m2": 2.74, "asymmetry": 0.1, "isotope": "2H", "quadrupole_coupling_size_MHz": 0.189, "highest_NQR_line_MHz": 0.146}, "H2": {"Vzz_1e21_V_per_m2": 2.63, "asymmetry": 0.1, "isotope": "2H", "quadrupole_coupling_size_MHz": 0.182, "highest_NQR_line_MHz": 0.141}, "H3": {"Vzz_1e21_V_per_m2": 2.73, "asymmetry": 0.09, "isotope": "2H", "quadrupole_coupling_size_MHz": 0.189, "highest_NQR_line_MHz": 0.146}, "C": {"Vzz_1e21_V_per_m2": 5.07, "asymmetry": 0.07}, "O1": {"Vzz_1e21_V_per_m2": 12.9, "asymmetry": 0.13, "isotope": "17O", "quadrupole_coupling_size_MHz": 7.96, "highest_NQR_line_MHz": 2.38}, "O2": {"Vzz_1e21_V_per_m2": 12.8, "asymmetry": 0.25, "isotope": "17O", "quadrupole_coupling_size_MHz": 7.91, "highest_NQR_line_MHz": 2.35}, "O3": {"Vzz_1e21_V_per_m2": 12.7, "asymmetry": 0.22, "isotope": "17O", "quadrupole_coupling_size_MHz": 7.87, "highest_NQR_line_MHz": 2.34}, "O4": {"Vzz_1e21_V_per_m2": -17.0, "asymmetry": 0.99, "isotope": "17O", "quadrupole_coupling_size_MHz": 10.5, "highest_NQR_line_MHz": 2.79}, "S": {"Vzz_1e21_V_per_m2": 6.03, "asymmetry": 0.12, "isotope": "33S", "quadrupole_coupling_size_MHz": 10.1, "highest_NQR_line_MHz": 5.07}}}, "ground_state": {"method": "r²SCAN+rVV10", "program": "dft", "energy_above_hull_meV_per_atom": 143, "magnetic_order": "none"}, "notes_on_the_results": {"notes": ["Where the asymmetry is near 1, Vzz's sign and axis say little."]}, "run_times": {"this_property": ["r²SCAN+rVV10 single point with electric field gradients (40 atoms, 80 k-points): 18 s on 16 vCPUs (AMD EPYC)."]}}